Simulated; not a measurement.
{"material": "amorphous Sr₀.₈Ca₀.₂O₁ on 4H-SiC", "family": "amorphous insulators on GaN and silicon carbide", "design": {"channel": "4H-SiC", "host": "Sr", "guest": "Ca", "share": 0.2, "nitrogen": 0}, "what": "one periodic stack of amorphous Sr₀.₈Ca₀.₂O₁ and 4H-SiC(0001), with two interfaces", "formula": "Ca10Sr40C120H24O62Si120", "method": "Quenched from the melt with the learned potential PET-MAD, and partly relaxed in r²SCAN with the channel's inner planes held. The barriers use this stack's line-up, HSE06 edges for the channel, and dielectric-dependent PBE0 edges for the vibrating glass. The channel is two mirrored halves, whose backs are capped with hydrogen and face each other across a gap.", "check_against_measurements": {"summary": "Barriers for holes were compared with 18 photoemission values from three groups, mostly of simple oxides on GaN. A change of insulator within one group's values was 0.63 eV off, against 1.03 eV for predicting no change, but among the metal oxides alone it was hardly better than predicting no change. Barriers for electrons failed the same check (1.6 eV off, no better than no change), and oxynitrides, the interface's own dipole and the other properties are unchecked.", "properties": {"barrier for holes": {"bar": "missed, with an error in a change of 0.63 eV, where 0.5 was allowed and predicting no change gives 1.03", "least_change_taken_as_resolved": "0.65 eV"}}, "failed": {"barrier for electrons": "an error in a change of 1.63 eV, against a bar of 0.50 and 1.60 for predicting no change"}}, "known_limit": "Against 12 measured cases on GaN and SiC, ten of this method's conduction edges were within about 0.8 eV, as often high as low. MgO's was about 3 eV too low, and that of an oxide of Al and Ti 1.5 eV too high. So a change in the barrier for electrons between insulators was no better than predicting none.", "caveats": ["By our own rule, a cell is partly crystallised if its cations' strongest Bragg peak is over half a perfect crystal's. Glassy ones have 0.15 to 0.4 of it, and some lie between.", "The hybrid's gaps of these glasses can miss those of real films by about 2 eV either way. Silica's is 9.9 eV against a measured 8.9 (Afanas'ev and Stesmans, 2000), and MgO's barriers on GaN are 2.3 eV for holes and 0.1 for electrons, against a measured 1.2 and 2.8 (Supardan and colleagues, 2019)."], "quench_ps": 13.8, "partly_crystallised": false, "strongest_bragg_peak_of_the_cations": 0.24, "barriers_ev": {"electrons": -0.744, "holes": 1.858}, "r2scan_gap_at_one_k_point_ev": 0.931, "largest_force_left_ev_angstrom": 0.083, "structure_from_learned_potential": {"lattice_angstrom": [[9.228, 5.328, 0.0], [-9.228, 5.328, 0.0], [0.0, 0.0, 55.131]], "sites_fractional": [["Si", 0.0017, 0.5029, 0.4972], ["Si", 0.1669, 0.8305, 0.4989], ["Si", 0.0066, 0.0013, 0.4994], ["Si", 0.1622, 0.3357, 0.499], ["Si", 0.3326, 0.6662, 0.4971], ["Si", 0.3403, 0.1674, 0.4979], ["Si", 0.4965, 0.4957, 0.4984], ["Si", 0.6688, 0.8343, 0.4984], ["Si", 0.4992, 0.9969, 0.488], ["Si", 0.6699, 0.3378, 0.4974], ["Si", 0.8307, 0.6659, 0.4982], ["Si", 0.8301, 0.1645, 0.4982], ["C", 0.1686, 0.6686, 0.4854], ["C", 0.3313, 0.9973, 0.4854], ["C", 0.1709, 0.169, 0.4873], ["C", 0.3316, 0.499, 0.4862], ["C", 0.502, 0.8312, 0.4849], ["C", 0.5022, 0.3336, 0.4857], ["C", 0.6638, 0.6656, 0.4864], ["C", 0.8368, 0.0005, 0.4869], ["C", 0.6659, 0.1671, 0.4853], ["C", 0.8341, 0.5017, 0.4856], ["C", 0.0015, 0.8332, 0.4868], ["C", 0.9956, 0.3313, 0.4861], ["Si", 0.1663, 0.6666, 0.4516], ["Si", 0.3313, 0.9994, 0.4507], ["Si", 0.1673, 0.1676, 0.4524], ["Si", 0.3324, 0.4991, 0.452], ["Si", 0.5004, 0.8316, 0.4505], ["Si", 0.5003, 0.3342, 0.4517], ["Si", 0.6663, 0.6664, 0.4521], ["Si", 0.835, 0.0001, 0.4522], ["Si", 0.6679, 0.1682, 0.4506], ["Si", 0.8333, 0.5008, 0.4517], ["Si", 0.9998, 0.833, 0.4523], ["Si", 0.9996, 0.3327, 0.4519], ["C", 0.1667, 0.5, 0.4401], ["C", 0.3333, 0.8333, 0.4401], ["C", 0.1667, 1.0, 0.4401], ["C", 0.3333, 0.3333, 0.4401], ["C", 0.5, 0.6667, 0.4401], ["C", 0.5, 0.1667, 0.4401], ["C", 0.6667, 0.5, 0.4401], ["C", 0.8333, 0.8333, 0.4401], ["C", 0.6667, 1.0, 0.4401], ["C", 0.8333, 0.3333, 0.4401], ["C", 0.0, 0.6667, 0.4401], ["C", 0.0, 0.1667, 0.4401], ["Si", 0.1667, 0.5, 0.4057], ["Si", 0.3333, 0.8333, 0.4057], ["Si", 0.1667, 1.0, 0.4057], ["Si", 0.3333, 0.3333, 0.4057], ["Si", 0.5, 0.6667, 0.4057], ["Si", 0.5, 0.1667, 0.4057], ["Si", 0.6667, 0.5, 0.4057], ["Si", 0.8333, 0.8333, 0.4057], ["Si", 0.6667, 1.0, 0.4057], ["Si", 0.8333, 0.3333, 0.4057], ["Si", 0.0, 0.6667, 0.4057], ["Si", 0.0, 0.1667, 0.4057], ["C", 0.1667, 0.6667, 0.3943], ["C", 0.3333, 0.0, 0.3943], ["C", 0.1667, 0.1667, 0.3943], ["C", 0.3333, 0.5, 0.3943], ["C", 0.5, 0.8333, 0.3943], ["C", 0.5, 0.3333, 0.3943], ["C", 0.6667, 0.6667, 0.3943], ["C", 0.8333, 0.0, 0.3943], ["C", 0.6667, 0.1667, 0.3943], ["C", 0.8333, 0.5, 0.3943], ["C", 0.0, 0.8333, 0.3943], ["C", 0.0, 0.3333, 0.3943], ["Si", 0.1667, 0.6667, 0.3601], ["Si", 0.3333, 0.0, 0.3601], ["Si", 0.1667, 0.1667, 0.3601], ["Si", 0.3333, 0.5, 0.3601], ["Si", 0.5, 0.8333, 0.3601], ["Si", 0.5, 0.3333, 0.3601], ["Si", 0.6667, 0.6667, 0.3601], ["Si", 0.8333, 0.0, 0.3601], ["Si", 0.6667, 0.1667, 0.3601], ["Si", 0.8333, 0.5, 0.3601], ["Si", 0.0, 0.8333, 0.3601], ["Si", 0.0, 0.3333, 0.3601], ["C", 1.0, 0.5, 0.3487], ["C", 0.1667, 0.8333, 0.3487], ["C", 0.0, 0.0, 0.3487], ["C", 0.1667, 0.3333, 0.3487], ["C", 0.3333, 0.6667, 0.3487], ["C", 0.3333, 0.1667, 0.3487], ["C", 0.5, 0.5, 0.3487], ["C", 0.6667, 0.8333, 0.3487], ["C", 0.5, 1.0, 0.3487], ["C", 0.6667, 0.3333, 0.3487], ["C", 0.8333, 0.6667, 0.3487], ["C", 0.8333, 0.1667, 0.3487], ["Si", 1.0, 0.5, 0.3144], ["Si", 0.1667, 0.8333, 0.3144], ["Si", 0.0, 0.0, 0.3144], ["Si", 0.1667, 0.3333, 0.3144], ["Si", 0.3333, 0.6667, 0.3144], ["Si", 0.3333, 0.1667, 0.3144], ["Si", 0.5, 0.5, 0.3144], ["Si", 0.6667, 0.8333, 0.3144], ["Si", 0.5, 1.0, 0.3144], ["Si", 0.6667, 0.3333, 0.3144], ["Si", 0.8333, 0.6667, 0.3144], ["Si", 0.8333, 0.1667, 0.3144], ["C", 0.1667, 0.6667, 0.303], ["C", 0.3333, 0.0, 0.303], ["C", 0.1667, 0.1667, 0.303], ["C", 0.3333, 0.5, 0.303], ["C", 0.5, 0.8333, 0.303], ["C", 0.5, 0.3333, 0.303], ["C", 0.6667, 0.6667, 0.303], ["C", 0.8333, 0.0, 0.303], ["C", 0.6667, 0.1667, 0.303], ["C", 0.8333, 0.5, 0.303], ["C", 0.0, 0.8333, 0.303], ["C", 0.0, 0.3333, 0.303], ["H", 0.1667, 0.6667, 0.2835], ["H", 0.3333, 0.0, 0.2835], ["H", 0.1667, 0.1667, 0.2835], ["H", 0.3333, 0.5, 0.2835], ["H", 0.5, 0.8333, 0.2835], ["H", 0.5, 0.3333, 0.2835], ["H", 0.6667, 0.6667, 0.2835], ["H", 0.8333, 0.0, 0.2835], ["H", 0.6667, 0.1667, 0.2835], ["H", 0.8333, 0.5, 0.2835], ["H", 0.0, 0.8333, 0.2835], ["H", 0.0, 0.3333, 0.2835], ["Si", 0.9984, 0.4965, 0.9986], ["Si", 0.1681, 0.8323, 0.9971], ["Si", 0.9987, 0.9981, 0.0075], ["Si", 0.1649, 0.3327, 0.9984], ["Si", 0.3347, 0.6636, 0.9991], ["Si", 0.3358, 0.1618, 0.9998], ["Si", 0.5016, 0.4995, 0.9982], ["Si", 0.6674, 0.831, 0.9994], ["Si", 0.4993, 0.9973, 0.998], ["Si", 0.6682, 0.3335, 0.0069], ["Si", 0.8304, 0.6681, 0.9988], ["Si", 0.8382, 0.1694, 0.9997], ["C", 0.1655, 0.6654, 0.0102], ["C", 0.3333, 0.9959, 0.011], ["C", 0.1681, 0.1661, 0.0112], ["C", 0.3337, 0.4957, 0.0108], ["C", 0.5015, 0.8335, 0.011], ["C", 0.4998, 0.3324, 0.0115], ["C", 0.6654, 0.6646, 0.0114], ["C", 0.8327, 0.0003, 0.0122], ["C", 0.6675, 0.1652, 0.0111], ["C", 0.8341, 0.5025, 0.0115], ["C", 0.0007, 0.8311, 0.0111], ["C", 0.0016, 0.3337, 0.0116], ["Si", 0.1672, 0.6668, 0.0447], ["Si", 0.3331, 0.998, 0.0451], ["Si", 0.1676, 0.1676, 0.0461], ["Si", 0.3334, 0.4999, 0.045], ["Si", 0.4994, 0.8328, 0.045], ["Si", 0.4995, 0.3336, 0.0462], ["Si", 0.6655, 0.666, 0.0453], ["Si", 0.8325, 0.0001, 0.0465], ["Si", 0.6665, 0.1655, 0.046], ["Si", 0.8342, 0.5013, 0.0461], ["Si", 0.0005, 0.8321, 0.046], ["Si", 0.0013, 0.3344, 0.0454], ["C", 0.1667, 0.5, 0.057], ["C", 0.3333, 0.8333, 0.057], ["C", 0.1667, 1.0, 0.057], ["C", 0.3333, 0.3333, 0.057], ["C", 0.5, 0.6667, 0.057], ["C", 0.5, 0.1667, 0.057], ["C", 0.6667, 0.5, 0.057], ["C", 0.8333, 0.8333, 0.057], ["C", 0.6667, 1.0, 0.057], ["C", 0.8333, 0.3333, 0.057], ["C", 0.0, 0.6667, 0.057], ["C", 0.0, 0.1667, 0.057], ["Si", 0.1667, 0.5, 0.0913], ["Si", 0.3333, 0.8333, 0.0913], ["Si", 0.1667, 1.0, 0.0913], ["Si", 0.3333, 0.3333, 0.0913], ["Si", 0.5, 0.6667, 0.0913], ["Si", 0.5, 0.1667, 0.0913], ["Si", 0.6667, 0.5, 0.0913], ["Si", 0.8333, 0.8333, 0.0913], ["Si", 0.6667, 1.0, 0.0913], ["Si", 0.8333, 0.3333, 0.0913], ["Si", 0.0, 0.6667, 0.0913], ["Si", 0.0, 0.1667, 0.0913], ["C", 0.1667, 0.6667, 0.1028], ["C", 0.3333, 0.0, 0.1028], ["C", 0.1667, 0.1667, 0.1028], ["C", 0.3333, 0.5, 0.1028], ["C", 0.5, 0.8333, 0.1028], ["C", 0.5, 0.3333, 0.1028], ["C", 0.6667, 0.6667, 0.1028], ["C", 0.8333, 0.0, 0.1028], ["C", 0.6667, 0.1667, 0.1028], ["C", 0.8333, 0.5, 0.1028], ["C", 0.0, 0.8333, 0.1028], ["C", 0.0, 0.3333, 0.1028], ["Si", 0.1667, 0.6667, 0.137], ["Si", 0.3333, 0.0, 0.137], ["Si", 0.1667, 0.1667, 0.137], ["Si", 0.3333, 0.5, 0.137], ["Si", 0.5, 0.8333, 0.137], ["Si", 0.5, 0.3333, 0.137], ["Si", 0.6667, 0.6667, 0.137], ["Si", 0.8333, 0.0, 0.137], ["Si", 0.6667, 0.1667, 0.137], ["Si", 0.8333, 0.5, 0.137], ["Si", 0.0, 0.8333, 0.137], ["Si", 0.0, 0.3333, 0.137], ["C", 1.0, 0.5, 0.1483], ["C", 0.1667, 0.8333, 0.1483], ["C", 0.0, 0.0, 0.1483], ["C", 0.1667, 0.3333, 0.1483], ["C", 0.3333, 0.6667, 0.1483], ["C", 0.3333, 0.1667, 0.1483], ["C", 0.5, 0.5, 0.1483], ["C", 0.6667, 0.8333, 0.1483], ["C", 0.5, 1.0, 0.1483], ["C", 0.6667, 0.3333, 0.1483], ["C", 0.8333, 0.6667, 0.1483], ["C", 0.8333, 0.1667, 0.1483], ["Si", 1.0, 0.5, 0.1827], ["Si", 0.1667, 0.8333, 0.1827], ["Si", 0.0, 0.0, 0.1827], ["Si", 0.1667, 0.3333, 0.1827], ["Si", 0.3333, 0.6667, 0.1827], ["Si", 0.3333, 0.1667, 0.1827], ["Si", 0.5, 0.5, 0.1827], ["Si", 0.6667, 0.8333, 0.1827], ["Si", 0.5, 1.0, 0.1827], ["Si", 0.6667, 0.3333, 0.1827], ["Si", 0.8333, 0.6667, 0.1827], ["Si", 0.8333, 0.1667, 0.1827], ["C", 0.1667, 0.6667, 0.1941], ["C", 0.3333, 0.0, 0.1941], ["C", 0.1667, 0.1667, 0.1941], ["C", 0.3333, 0.5, 0.1941], ["C", 0.5, 0.8333, 0.1941], ["C", 0.5, 0.3333, 0.1941], ["C", 0.6667, 0.6667, 0.1941], ["C", 0.8333, 0.0, 0.1941], ["C", 0.6667, 0.1667, 0.1941], ["C", 0.8333, 0.5, 0.1941], ["C", 0.0, 0.8333, 0.1941], ["C", 0.0, 0.3333, 0.1941], ["H", 0.1667, 0.6667, 0.2135], ["H", 0.3333, 0.0, 0.2135], ["H", 0.1667, 0.1667, 0.2135], ["H", 0.3333, 0.5, 0.2135], ["H", 0.5, 0.8333, 0.2135], ["H", 0.5, 0.3333, 0.2135], ["H", 0.6667, 0.6667, 0.2135], ["H", 0.8333, 0.0, 0.2135], ["H", 0.6667, 0.1667, 0.2135], ["H", 0.8333, 0.5, 0.2135], ["H", 0.0, 0.8333, 0.2135], ["H", 0.0, 0.3333, 0.2135], ["O", 0.7228, 0.5137, 0.7706], ["O", 0.9479, 0.0881, 0.8589], ["Sr", 0.3239, 0.1954, 0.7182], ["Sr", 0.9945, 0.0252, 0.609], ["Ca", 0.9851, 0.7981, 0.5531], ["O", 0.9258, 0.4585, 0.8712], ["O", 0.4845, 0.6996, 0.6537], ["Sr", 0.5108, 0.4662, 0.8459], ["Sr", 0.2352, 0.9848, 0.6497], ["O", 0.6315, 0.3037, 0.705], ["O", 0.82, 0.6621, 0.5275], ["O", 0.34, 0.1656, 0.9712], ["Ca", 0.6722, 0.6744, 0.9429], ["Ca", 0.4886, 0.4397, 0.7794], ["O", 0.0122, 0.5165, 0.526], ["Sr", 0.5932, 0.9519, 0.6612], ["O", 0.2617, 0.3234, 0.6915], ["Sr", 0.325, 0.482, 0.9401], ["O", 0.6889, 0.5636, 0.6381], ["Ca", 0.685, 0.0012, 0.9452], ["O", 0.5109, 0.4923, 0.969], ["O", 0.9851, 0.2125, 0.5845], ["O", 0.5637, 0.7935, 0.9222], ["O", 0.9994, 0.3404, 0.8136], ["Sr", 0.8294, 0.2468, 0.8459], ["Sr", 0.924, 0.613, 0.6152], ["O", 0.6589, 0.8407, 0.5275], ["O", 0.216, 0.3591, 0.6374], ["O", 0.6415, 0.986, 0.8498], ["O", 0.4377, 0.4399, 0.5834], ["O", 0.6952, 0.1759, 0.9155], ["Sr", 0.1819, 0.5561, 0.8802], ["O", 0.7625, 0.6893, 0.8326], ["O", 0.9724, 0.4799, 0.9702], ["O", 0.7992, 0.1547, 0.5273], ["O", 0.7222, 0.509, 0.9223], ["Ca", 0.0186, 0.1389, 0.7669], ["O", 0.3064, 0.2522, 0.9229], ["O", 0.0355, 0.9751, 0.6682], ["Ca", 0.7966, 0.9183, 0.8325], ["Sr", 0.8861, 0.7409, 0.7919], ["O", 0.3543, 0.7072, 0.585], ["O", 0.4996, 0.0627, 0.6327], ["O", 0.2619, 0.3983, 0.8629], ["Sr", 0.6702, 0.4827, 0.5567], ["O", 0.2345, 0.0356, 0.605], ["Sr", 0.8972, 0.3513, 0.5561], ["Sr", 0.2119, 0.4364, 0.5987], ["Sr", 0.5333, 0.0974, 0.5433], ["Sr", 0.1451, 0.1881, 0.8886], ["O", 0.6412, 0.243, 0.5789], ["O", 0.6887, 0.8398, 0.9709], ["Sr", 0.8439, 0.0061, 0.5539], ["O", 0.3392, 0.6566, 0.9703], ["Sr", 0.7687, 0.1893, 0.6137], ["O", 0.0867, 0.0609, 0.7358], ["Sr", 0.6063, 0.7102, 0.6118], ["O", 0.837, 0.1626, 0.9711], ["O", 0.0062, 0.4087, 0.6917], ["O", 0.3613, 0.1553, 0.5268], ["Sr", 0.0317, 0.2016, 0.6679], ["Sr", 0.3448, 0.8062, 0.9401], ["O", 0.4875, 0.4783, 0.5278], ["Sr", 0.1861, 0.4217, 0.723], ["O", 0.6766, 0.3302, 0.5266], ["O", 0.1496, 0.3395, 0.5282], ["Sr", 0.8059, 0.4636, 0.6736], ["Sr", 0.7776, 0.7903, 0.6625], ["Sr", 0.4719, 0.2541, 0.6073], ["Ca", 0.7141, 0.3615, 0.8913], ["Sr", 0.9727, 0.6627, 0.8462], ["O", 0.2343, 0.7478, 0.8516], ["O", 0.1606, 0.8347, 0.9678], ["Sr", 0.7417, 0.9893, 0.8916], ["O", 0.9556, 0.9996, 0.8002], ["O", 0.1536, 0.3152, 0.9693], ["Ca", 0.9363, 0.9249, 0.7071], ["O", 0.3462, 0.6833, 0.5261], ["O", 0.1791, 0.8384, 0.5284], ["Sr", 0.2588, 0.2505, 0.552], ["O", 0.8023, 0.6771, 0.6981], ["O", 0.9701, 0.3025, 0.7502], ["O", 0.9129, 0.4089, 0.6364], ["O", 0.1605, 0.7495, 0.6368], ["Sr", 0.4347, 0.4607, 0.6605], ["O", 0.7709, 0.9716, 0.6312], ["O", 0.0267, 0.6354, 0.8041], ["Sr", 0.2145, 0.5804, 0.8175], ["Sr", 0.1307, 0.2278, 0.8266], ["Sr", 0.95, 0.3134, 0.9366], ["Sr", 0.4931, 0.6587, 0.5538], ["Sr", 0.5245, 0.2791, 0.9414], ["O", 0.8375, 0.6774, 0.9701], ["Sr", 0.4371, 0.9991, 0.8527], ["O", 0.5073, 0.0046, 0.9689], ["O", 0.951, 0.0995, 0.92], ["Sr", 0.1564, 0.5449, 0.6557], ["Sr", 0.6587, 0.5066, 0.7279], ["Sr", 0.9697, 0.6318, 0.9402], ["Sr", 0.8939, 0.4161, 0.7815], ["Ca", 0.329, 0.8693, 0.6082], ["O", 0.5656, 0.2694, 0.8569], ["O", 0.9779, 0.602, 0.5742], ["O", 0.0173, 0.0022, 0.5292], ["O", 0.8246, 0.8137, 0.5833], ["Ca", 0.1832, 0.6688, 0.5516], ["O", 0.3607, 0.4332, 0.8102], ["O", 0.7944, 0.0185, 0.6921], ["Sr", 0.1209, 0.0922, 0.9493], ["O", 0.3984, 0.4022, 0.7431], ["O", 0.1572, 0.5663, 0.9229], ["Sr", 0.8069, 0.2201, 0.7152]]}, "structure_after_r2scan": {"lattice_angstrom": [[9.228, 5.328, 0.0], [-9.228, 5.328, 0.0], [0.0, 0.0, 55.131]], "sites_fractional": [["Si", 0.0009, 0.5026, 0.497], ["Si", 0.1657, 0.831, 0.4986], ["Si", 0.0044, 0.0011, 0.4993], ["Si", 0.1628, 0.3366, 0.499], ["Si", 0.3318, 0.6671, 0.4967], ["Si", 0.3394, 0.169, 0.4977], ["Si", 0.4964, 0.4968, 0.4978], ["Si", 0.6673, 0.8337, 0.4979], ["Si", 0.4985, 0.997, 0.488], ["Si", 0.669, 0.3377, 0.4969], ["Si", 0.8296, 0.6651, 0.4979], ["Si", 0.8294, 0.1642, 0.4979], ["C", 0.1674, 0.6686, 0.4853], ["C", 0.331, 0.9982, 0.4855], ["C", 0.1695, 0.1689, 0.4874], ["C", 0.3312, 0.4997, 0.4861], ["C", 0.5012, 0.8318, 0.4848], ["C", 0.5016, 0.3341, 0.4855], ["C", 0.6638, 0.666, 0.4862], ["C", 0.8358, 0.0004, 0.4868], ["C", 0.6654, 0.1671, 0.4852], ["C", 0.8338, 0.5017, 0.4855], ["C", 0.0001, 0.8333, 0.4869], ["C", 0.9957, 0.3316, 0.4862], ["Si", 0.166, 0.6665, 0.4516], ["Si", 0.3314, 0.9993, 0.4507], ["Si", 0.1672, 0.1677, 0.4525], ["Si", 0.3322, 0.4992, 0.452], ["Si", 0.5003, 0.8317, 0.4504], ["Si", 0.5002, 0.3343, 0.4516], ["Si", 0.6664, 0.6665, 0.452], ["Si", 0.835, 0.0, 0.4522], ["Si", 0.6676, 0.1679, 0.4505], ["Si", 0.8332, 0.5008, 0.4516], ["Si", 0.9996, 0.8328, 0.4523], ["Si", 0.9996, 0.3326, 0.452], ["C", 0.1667, 0.5, 0.4401], ["C", 0.3333, 0.8333, 0.4401], ["C", 0.1667, 1.0, 0.4401], ["C", 0.3333, 0.3333, 0.4401], ["C", 0.5, 0.6667, 0.4401], ["C", 0.5, 0.1667, 0.4401], ["C", 0.6667, 0.5, 0.4401], ["C", 0.8333, 0.8333, 0.4401], ["C", 0.6667, 1.0, 0.4401], ["C", 0.8333, 0.3333, 0.4401], ["C", 0.0, 0.6667, 0.4401], ["C", 0.0, 0.1667, 0.4401], ["Si", 0.1667, 0.5, 0.4057], ["Si", 0.3333, 0.8333, 0.4057], ["Si", 0.1667, 1.0, 0.4057], ["Si", 0.3333, 0.3333, 0.4057], ["Si", 0.5, 0.6667, 0.4057], ["Si", 0.5, 0.1667, 0.4057], ["Si", 0.6667, 0.5, 0.4057], ["Si", 0.8333, 0.8333, 0.4057], ["Si", 0.6667, 1.0, 0.4057], ["Si", 0.8333, 0.3333, 0.4057], ["Si", 0.0, 0.6667, 0.4057], ["Si", 0.0, 0.1667, 0.4057], ["C", 0.1667, 0.6667, 0.3943], ["C", 0.3333, 0.0, 0.3943], ["C", 0.1667, 0.1667, 0.3943], ["C", 0.3333, 0.5, 0.3943], ["C", 0.5, 0.8333, 0.3943], ["C", 0.5, 0.3333, 0.3943], ["C", 0.6667, 0.6667, 0.3943], ["C", 0.8333, 0.0, 0.3943], ["C", 0.6667, 0.1667, 0.3943], ["C", 0.8333, 0.5, 0.3943], ["C", 0.0, 0.8333, 0.3943], ["C", 0.0, 0.3333, 0.3943], ["Si", 0.1667, 0.6667, 0.3601], ["Si", 0.3333, 0.0, 0.3601], ["Si", 0.1667, 0.1667, 0.3601], ["Si", 0.3333, 0.5, 0.3601], ["Si", 0.5, 0.8333, 0.3601], ["Si", 0.5, 0.3333, 0.3601], ["Si", 0.6667, 0.6667, 0.3601], ["Si", 0.8333, 0.0, 0.3601], ["Si", 0.6667, 0.1667, 0.3601], ["Si", 0.8333, 0.5, 0.3601], ["Si", 0.0, 0.8333, 0.3601], ["Si", 0.0, 0.3333, 0.3601], ["C", 1.0, 0.5, 0.3487], ["C", 0.1667, 0.8333, 0.3487], ["C", 0.0, 0.0, 0.3487], ["C", 0.1667, 0.3333, 0.3487], ["C", 0.3333, 0.6667, 0.3487], ["C", 0.3333, 0.1667, 0.3487], ["C", 0.5, 0.5, 0.3487], ["C", 0.6667, 0.8333, 0.3487], ["C", 0.5, 1.0, 0.3487], ["C", 0.6667, 0.3333, 0.3487], ["C", 0.8333, 0.6667, 0.3487], ["C", 0.8333, 0.1667, 0.3487], ["Si", 1.0, 0.5, 0.3144], ["Si", 0.1667, 0.8333, 0.3144], ["Si", 0.0, 0.0, 0.3144], ["Si", 0.1667, 0.3333, 0.3144], ["Si", 0.3333, 0.6667, 0.3144], ["Si", 0.3333, 0.1667, 0.3144], ["Si", 0.5, 0.5, 0.3144], ["Si", 0.6667, 0.8333, 0.3144], ["Si", 0.5, 1.0, 0.3144], ["Si", 0.6667, 0.3333, 0.3144], ["Si", 0.8333, 0.6667, 0.3144], ["Si", 0.8333, 0.1667, 0.3144], ["C", 0.1667, 0.6667, 0.303], ["C", 0.3333, 0.0, 0.303], ["C", 0.1667, 0.1667, 0.303], ["C", 0.3333, 0.5, 0.303], ["C", 0.5, 0.8333, 0.303], ["C", 0.5, 0.3333, 0.303], ["C", 0.6667, 0.6667, 0.303], ["C", 0.8333, 0.0, 0.303], ["C", 0.6667, 0.1667, 0.303], ["C", 0.8333, 0.5, 0.303], ["C", 0.0, 0.8333, 0.303], ["C", 0.0, 0.3333, 0.303], ["H", 0.1667, 0.6667, 0.2835], ["H", 0.3333, 0.0, 0.2835], ["H", 0.1667, 0.1667, 0.2835], ["H", 0.3333, 0.5, 0.2835], ["H", 0.5, 0.8333, 0.2835], ["H", 0.5, 0.3333, 0.2835], ["H", 0.6667, 0.6667, 0.2835], ["H", 0.8333, 0.0, 0.2835], ["H", 0.6667, 0.1667, 0.2835], ["H", 0.8333, 0.5, 0.2835], ["H", 0.0, 0.8333, 0.2835], ["H", 0.0, 0.3333, 0.2835], ["Si", 0.9976, 0.4967, 0.9987], ["Si", 0.1677, 0.8332, 0.9974], ["Si", 0.9985, 0.9986, 0.0073], ["Si", 0.1645, 0.334, 0.9985], ["Si", 0.3347, 0.6659, 0.9991], ["Si", 0.3356, 0.1624, 0.9994], ["Si", 0.502, 0.5009, 0.9982], ["Si", 0.6673, 0.8324, 0.9994], ["Si", 0.4986, 0.9986, 0.9984], ["Si", 0.6686, 0.3342, 0.0067], ["Si", 0.8303, 0.6694, 0.9991], ["Si", 0.8385, 0.1696, 0.9995], ["C", 0.1652, 0.6659, 0.0101], ["C", 0.3329, 0.9971, 0.0109], ["C", 0.1681, 0.1671, 0.0108], ["C", 0.3338, 0.4974, 0.0105], ["C", 0.5014, 0.8345, 0.011], ["C", 0.4998, 0.333, 0.0112], ["C", 0.6653, 0.6658, 0.0113], ["C", 0.8326, 0.0007, 0.012], ["C", 0.6679, 0.1657, 0.011], ["C", 0.8342, 0.5034, 0.0114], ["C", 0.0008, 0.832, 0.0111], ["C", 0.0011, 0.3341, 0.0115], ["Si", 0.1671, 0.6667, 0.0446], ["Si", 0.333, 0.9981, 0.045], ["Si", 0.1672, 0.1672, 0.046], ["Si", 0.3334, 0.5002, 0.0448], ["Si", 0.4994, 0.8329, 0.045], ["Si", 0.4997, 0.3335, 0.046], ["Si", 0.6653, 0.6661, 0.0452], ["Si", 0.8326, 0.0001, 0.0463], ["Si", 0.6667, 0.1659, 0.046], ["Si", 0.8338, 0.5012, 0.046], ["Si", 0.0003, 0.8324, 0.046], ["Si", 0.0011, 0.3343, 0.0453], ["C", 0.1667, 0.5, 0.057], ["C", 0.3333, 0.8333, 0.057], ["C", 0.1667, 1.0, 0.057], ["C", 0.3333, 0.3333, 0.057], ["C", 0.5, 0.6667, 0.057], ["C", 0.5, 0.1667, 0.057], ["C", 0.6667, 0.5, 0.057], ["C", 0.8333, 0.8333, 0.057], ["C", 0.6667, 1.0, 0.057], ["C", 0.8333, 0.3333, 0.057], ["C", 0.0, 0.6667, 0.057], ["C", 0.0, 0.1667, 0.057], ["Si", 0.1667, 0.5, 0.0913], ["Si", 0.3333, 0.8333, 0.0913], ["Si", 0.1667, 1.0, 0.0913], ["Si", 0.3333, 0.3333, 0.0913], ["Si", 0.5, 0.6667, 0.0913], ["Si", 0.5, 0.1667, 0.0913], ["Si", 0.6667, 0.5, 0.0913], ["Si", 0.8333, 0.8333, 0.0913], ["Si", 0.6667, 1.0, 0.0913], ["Si", 0.8333, 0.3333, 0.0913], ["Si", 0.0, 0.6667, 0.0913], ["Si", 0.0, 0.1667, 0.0913], ["C", 0.1667, 0.6667, 0.1028], ["C", 0.3333, 0.0, 0.1028], ["C", 0.1667, 0.1667, 0.1028], ["C", 0.3333, 0.5, 0.1028], ["C", 0.5, 0.8333, 0.1028], ["C", 0.5, 0.3333, 0.1028], ["C", 0.6667, 0.6667, 0.1028], ["C", 0.8333, 0.0, 0.1028], ["C", 0.6667, 0.1667, 0.1028], ["C", 0.8333, 0.5, 0.1028], ["C", 0.0, 0.8333, 0.1028], ["C", 0.0, 0.3333, 0.1028], ["Si", 0.1667, 0.6667, 0.137], ["Si", 0.3333, 0.0, 0.137], ["Si", 0.1667, 0.1667, 0.137], ["Si", 0.3333, 0.5, 0.137], ["Si", 0.5, 0.8333, 0.137], ["Si", 0.5, 0.3333, 0.137], ["Si", 0.6667, 0.6667, 0.137], ["Si", 0.8333, 0.0, 0.137], ["Si", 0.6667, 0.1667, 0.137], ["Si", 0.8333, 0.5, 0.137], ["Si", 0.0, 0.8333, 0.137], ["Si", 0.0, 0.3333, 0.137], ["C", 1.0, 0.5, 0.1483], ["C", 0.1667, 0.8333, 0.1483], ["C", 0.0, 0.0, 0.1483], ["C", 0.1667, 0.3333, 0.1483], ["C", 0.3333, 0.6667, 0.1483], ["C", 0.3333, 0.1667, 0.1483], ["C", 0.5, 0.5, 0.1483], ["C", 0.6667, 0.8333, 0.1483], ["C", 0.5, 1.0, 0.1483], ["C", 0.6667, 0.3333, 0.1483], ["C", 0.8333, 0.6667, 0.1483], ["C", 0.8333, 0.1667, 0.1483], ["Si", 1.0, 0.5, 0.1827], ["Si", 0.1667, 0.8333, 0.1827], ["Si", 0.0, 0.0, 0.1827], ["Si", 0.1667, 0.3333, 0.1827], ["Si", 0.3333, 0.6667, 0.1827], ["Si", 0.3333, 0.1667, 0.1827], ["Si", 0.5, 0.5, 0.1827], ["Si", 0.6667, 0.8333, 0.1827], ["Si", 0.5, 1.0, 0.1827], ["Si", 0.6667, 0.3333, 0.1827], ["Si", 0.8333, 0.6667, 0.1827], ["Si", 0.8333, 0.1667, 0.1827], ["C", 0.1667, 0.6667, 0.1941], ["C", 0.3333, 0.0, 0.1941], ["C", 0.1667, 0.1667, 0.1941], ["C", 0.3333, 0.5, 0.1941], ["C", 0.5, 0.8333, 0.1941], ["C", 0.5, 0.3333, 0.1941], ["C", 0.6667, 0.6667, 0.1941], ["C", 0.8333, 0.0, 0.1941], ["C", 0.6667, 0.1667, 0.1941], ["C", 0.8333, 0.5, 0.1941], ["C", 0.0, 0.8333, 0.1941], ["C", 0.0, 0.3333, 0.1941], ["H", 0.1667, 0.6667, 0.2135], ["H", 0.3333, 0.0, 0.2135], ["H", 0.1667, 0.1667, 0.2135], ["H", 0.3333, 0.5, 0.2135], ["H", 0.5, 0.8333, 0.2135], ["H", 0.5, 0.3333, 0.2135], ["H", 0.6667, 0.6667, 0.2135], ["H", 0.8333, 0.0, 0.2135], ["H", 0.6667, 0.1667, 0.2135], ["H", 0.8333, 0.5, 0.2135], ["H", 0.0, 0.8333, 0.2135], ["H", 0.0, 0.3333, 0.2135], ["O", 0.7286, 0.5138, 0.7694], ["O", 0.9825, 0.0714, 0.8561], ["Sr", 0.3626, 0.214, 0.7173], ["Sr", 0.96, 0.0052, 0.6096], ["Ca", 0.9796, 0.7967, 0.5526], ["O", 0.9294, 0.464, 0.8696], ["O", 0.4625, 0.7059, 0.6583], ["Sr", 0.5175, 0.4748, 0.8442], ["Sr", 0.2196, 0.0063, 0.6482], ["O", 0.6342, 0.3317, 0.7028], ["O", 0.8184, 0.6591, 0.5272], ["O", 0.3397, 0.1671, 0.9707], ["Ca", 0.6735, 0.6791, 0.9435], ["Ca", 0.496, 0.4479, 0.7752], ["O", 0.0109, 0.5161, 0.5259], ["Sr", 0.5742, 0.9629, 0.6596], ["O", 0.2382, 0.2524, 0.6863], ["Sr", 0.3252, 0.4916, 0.9409], ["O", 0.6685, 0.5672, 0.6406], ["Ca", 0.6753, 0.0032, 0.9462], ["O", 0.5117, 0.495, 0.9688], ["O", 0.9613, 0.208, 0.5853], ["O", 0.5698, 0.8012, 0.9212], ["O", 0.0098, 0.2934, 0.806], ["Sr", 0.9038, 0.2556, 0.8475], ["Sr", 0.9141, 0.6229, 0.6144], ["O", 0.655, 0.8381, 0.5271], ["O", 0.2209, 0.4013, 0.6372], ["O", 0.679, 0.0195, 0.8511], ["O", 0.4204, 0.4381, 0.5829], ["O", 0.6985, 0.1757, 0.9139], ["Sr", 0.1868, 0.5825, 0.8811], ["O", 0.7586, 0.683, 0.832], ["O", 0.97, 0.4796, 0.9701], ["O", 0.798, 0.1534, 0.5271], ["O", 0.7275, 0.5163, 0.9218], ["Ca", 0.9915, 0.1366, 0.7687], ["O", 0.3146, 0.273, 0.9224], ["O", 0.9969, 0.9841, 0.6549], ["Ca", 0.804, 0.9155, 0.8323], ["Sr", 0.8903, 0.7238, 0.7933], ["O", 0.352, 0.7134, 0.5857], ["O", 0.4761, 0.0708, 0.6322], ["O", 0.2182, 0.4071, 0.856], ["Sr", 0.6577, 0.4799, 0.5554], ["O", 0.2173, 0.0428, 0.6021], ["Sr", 0.8848, 0.3513, 0.5551], ["Sr", 0.1951, 0.4382, 0.5972], ["Sr", 0.5261, 0.0937, 0.542], ["Sr", 0.17, 0.209, 0.8864], ["O", 0.6253, 0.2421, 0.578], ["O", 0.6868, 0.8428, 0.9707], ["Sr", 0.8333, 0.0009, 0.5536], ["O", 0.3411, 0.6644, 0.9702], ["Sr", 0.7512, 0.1936, 0.612], ["O", 0.1021, 0.1129, 0.7349], ["Sr", 0.5761, 0.7047, 0.6117], ["O", 0.8389, 0.1616, 0.9706], ["O", 0.0256, 0.4112, 0.6905], ["O", 0.359, 0.1581, 0.5267], ["Sr", 0.0162, 0.2221, 0.6616], ["Sr", 0.3395, 0.8132, 0.9409], ["O", 0.4878, 0.4816, 0.5272], ["Sr", 0.1668, 0.3658, 0.7218], ["O", 0.6749, 0.3287, 0.5263], ["O", 0.1526, 0.3413, 0.5283], ["Sr", 0.7984, 0.4858, 0.67], ["Sr", 0.7525, 0.803, 0.6637], ["Sr", 0.4569, 0.2583, 0.6061], ["Ca", 0.7163, 0.3676, 0.8906], ["Sr", 0.9856, 0.6785, 0.8474], ["O", 0.2385, 0.7983, 0.8603], ["O", 0.1599, 0.8354, 0.9679], ["Sr", 0.754, 0.9926, 0.8928], ["O", 0.9555, 0.9764, 0.7988], ["O", 0.1542, 0.32, 0.9692], ["Ca", 0.9715, 0.9806, 0.7022], ["O", 0.3451, 0.6875, 0.5257], ["O", 0.1761, 0.8398, 0.5282], ["Sr", 0.2407, 0.2326, 0.5524], ["O", 0.8391, 0.7272, 0.6975], ["O", 0.9444, 0.2927, 0.7486], ["O", 0.896, 0.413, 0.6362], ["O", 0.1478, 0.7648, 0.636], ["Sr", 0.421, 0.4627, 0.6621], ["O", 0.725, 0.9607, 0.6278], ["O", 0.0273, 0.608, 0.8073], ["Sr", 0.2098, 0.5253, 0.8174], ["Sr", 0.1493, 0.1859, 0.8224], ["Sr", 0.9529, 0.3172, 0.9367], ["Sr", 0.4864, 0.6557, 0.5532], ["Sr", 0.5264, 0.2943, 0.9416], ["O", 0.8364, 0.6798, 0.9702], ["Sr", 0.4632, 0.0245, 0.86], ["O", 0.5049, 0.0069, 0.9691], ["O", 0.9734, 0.1205, 0.9167], ["Sr", 0.171, 0.5797, 0.6564], ["Sr", 0.6932, 0.5464, 0.7262], ["Sr", 0.9699, 0.6358, 0.9411], ["Sr", 0.8881, 0.4013, 0.7816], ["Ca", 0.311, 0.8781, 0.6067], ["O", 0.5235, 0.2755, 0.8624], ["O", 0.9813, 0.6067, 0.5746], ["O", 0.0122, 0.0017, 0.5293], ["O", 0.801, 0.7957, 0.583], ["Ca", 0.1807, 0.6697, 0.5506], ["O", 0.3688, 0.4165, 0.8075], ["O", 0.7992, 0.0408, 0.6891], ["Sr", 0.1255, 0.1053, 0.9486], ["O", 0.4283, 0.4334, 0.7372], ["O", 0.1562, 0.5726, 0.9234], ["Sr", 0.8078, 0.2413, 0.7119]]}, "definitions": "The barrier for holes is the channel's valence edge less the insulator's, and that for electrons is the insulator's conduction edge less the channel's. By our own rule, the glass's valence edge passes over one filled level for every 20 anions, which in oxides usually puts it 0.2 to 0.7 eV under the highest, and with nitrogen can put it further. Its conduction edge passes over up to as many empty levels that are spread over fewer than ten atoms.", "run_times": ["r²SCAN and HSE06 on the channel's crystal (8 atoms): 8 s on 16 vCPUs (Intel Xeon).", "melt, quench and vibrations of the glass with PET-MAD, 6 runs (100 atoms): 1,116 to 1,822 s each on 4 vCPUs (AMD EPYC).", "r²SCAN relaxation of the glass in the DFT code, 6 runs (100 atoms): 267 to 800 s each on 16 vCPUs (Intel Xeon).", "levels of the glass in the DFT code, once with HSE06 and twice with dielectric-dependent PBE0, 6 runs (100 atoms): 283 to 463 s each on 16 vCPUs (AMD EPYC, Intel Xeon).", "melt and quench of the insulator on the channel with PET-MAD, 10 runs (280 atoms): 740 to 1,769 s each on 16 vCPUs (AMD EPYC, Intel Xeon).", "r²SCAN relaxation of the stack in the DFT code, 10 runs (376 atoms): 290 to 1,517 s each on 16 vCPUs (AMD EPYC, Intel Xeon)."]}